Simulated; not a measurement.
{"stack_from_the_bottom_up": "W(110) | 3 atomic planes of Ta-terminated rock-salt TaN(111) | W(110)", "subject": "The electrical resistance and the adhesion of a thin crystalline layer between two conductors, as at the floor of a via in a chip's wiring.", "series": ["Conductors on both sides of 3 atomic planes of Ta-terminated rock-salt TaN(111) (what changes is the conductor, and with it the match of the lattices)", "W(110) | 3 atomic planes of Ta-terminated rock-salt TaN(111) | another conductor (what changes is that conductor, and with it the match of the lattices)", "Films of Ta-terminated rock-salt TaN(111) between two crystals of W(110) (what changes is the film's thickness)"], "method": {"structure": "Plane-wave PAW r²SCAN in our DFT code, at 0 K, with a smooth cutoff centred on 510 eV and no spin–orbit coupling. The slab has 75 atoms and 42 Å², with vacuum beyond it and a dipole correction. Its crystals share one plane lattice, at which each bulk was relaxed along the normal. Each lead's outer planes keep that bulk's spacing, and the upper ones move as one block. The rest was relaxed with 20 k-points in the plane and 0.2 eV of Gaussian smearing, without spin.", "search": "The learned potentials PET-MAD-XS and PET-MAD proposed forms, in 360 relaxations and short anneals. Those varied each crystal's translation and twin, and the number of each lead's atoms at its face (by whole formula units), which come from or go to its bulk. 2 of 2 independent searches ended within 0.01 J/m² of PET-MAD's lowest. r²SCAN relaxed 3 forms, and the lowest that kept both leads' crystals whole is given. The faces, their terminations and orientation, and the repeat were chosen, and not searched. The interfaces were kept sharp, so mixing and reaction weren't tried. A separate search, which let N move, follows the structure.", "resistance": "Landauer transmission at zero bias between two semi-infinite perfect crystals, from plane-wave PAW DFT in our DFT code, in r²SCAN, PBEsol, LAK (the meta-GGA of Lebeda, Aschebrock and Kümmel) and PBEsol+SOC (with spin–orbit coupling), all on one structure. The junction's potential comes from a slab of 135 atoms, with about 15 Å or more of each crystal, k-points that span 38 Å or more, a Gaussian smearing of 0.1 eV and no search for lower electronic states. Each crystal's potential comes from a bulk run of its own. The plane waves fade out smoothly around 510 eV in r²SCAN, 480 eV in PBEsol, 570 eV in LAK and 480 eV in PBEsol+SOC. The conductance per area, G, is averaged over the electrons' energies at 300 K, with the atoms at rest, and is summed over 1,078 inequivalent k-points in r²SCAN, which the program refined. With G₁ and G₂ the perfect crystals' ballistic conductances, the specific resistance is 1/G − (1/G₁ + 1/G₂)/2, a formula that takes the arriving electrons' directions to be randomised. 1 fΩ m² is 10⁻¹⁵ Ω m².", "adhesion": "The work of adhesion parts two materials. A bare lead is left with a perfect, pure face, for which any atoms come from or go to its bulk, and a film stays on its other side. The stack has the same layers from both ends, so only its upper side was parted. Each half keeps the stack's plane lattice, and was shaken and relaxed by r²SCAN, with no search for reconstructions. The energies are single points with 40 k-points and 0.15 eV of smearing, extrapolated to none, each with a search for lower electronic states, which tries other magnetic orders in r²SCAN only. PBEsol and RPBE use r²SCAN's structures, scaled evenly to their own mean volume of the two leads."}, "checks_and_errors": {"resistance": "This method missed its lab check. On sharp joins of 27 pairs of elemental metals, the main method differed from the resistances measured in cold, mostly sputtered multilayers by a factor of 1.8 on average, with 16 too high, and several off by over threefold. A magnet counted by a quarter of the sum of its two spins' resistances. Without the 4 pairs that mix most in those samples the mean factor was 1.6. Where two pairs' measurements differ by over 75%, it ordered them rightly 83% of the time. Through a layer of h-BN it was many orders of magnitude under the one measurement, whose transferred sheet may not have been in clean contact. We found no usable measurement for a conducting liner, a residue or a compound's join. As a second code, SIESTA with TBtrans repeated 88 of our smaller junctions in PBEsol, on the same structures and by the same formula. Of those, 53 had a liner or residue, and 81 were drawn at random. It gave no result on 2 more. It hadn't finished 2 more. Our DFT code's whole resistance differed from SIESTA's by a median 1.9%, and by at most 17%.", "adhesion": "Works of adhesion missed our lab check, on 12 similar pairs, nearly all with Cu. Clean cells at 0 K differed from the measurements, most of which were made hot, by 99% of their size on average (10 too high).", "our_tests_of_these_stacks": "In 12 stacks, longer leads with refined k-points moved the resistance by under 4%, but by 9% through graphene. In eight, denser k-points moved the work by under 1%. Relaxing 4 Å more of each lead moved the work by up to 3%, and the resistance by up to 4% in six joins and by 5, 9 and 21% through three crystalline films. In 11 such stacks drawn at random, a search of twice the effort from another seed found a form over 0.01 J/m² lower once, by 0.08 J/m². The match matters more: Mo(001) | TiN(001) | Mo(001) had about three times the resistance and twice the adhesion with Mo[100] along TiN[110], atom for atom, as with their cube axes aligned, at 8:9 cells.", "limits": "The film has no vacancies or grain boundaries, and its atoms are at rest, so it lacks a real film's own resistivity, and its resistance needn't rise with its thickness. A real liner is often amorphous, off its formula or oxidised. A small repeat has no widely spaced misfit dislocations, and fixes the crystals' orientation and strain. The given work keeps TaN's Ta face ideal, both in the stack and bare, though the bare face is only a local minimum. "}, "layers_in_r²SCAN": {"lower W": {"crystal": "bcc", "surface_cells": 6, "principal_strains_in_the_plane_percent": [0.0, -0.6], "strain_along_the_normal_percent": 0.2}, "TaN": {"crystal": "rock salt", "surface_cells": 5, "principal_strains_in_the_plane_percent": [1.3, -0.1], "height_from_its_lowest_atom_to_its_highest_A": 2.65, "mean_and_largest_distance_of_an_atom_from_its_crystal's_site_A": [0.11, 0.16], "least_angle_between_its_closest_rows_of_metal_atoms_and_those_of_the_crystal_below_deg": 19}, "upper W": {"crystal": "bcc", "surface_cells": 6, "principal_strains_in_the_plane_percent": [0.0, -0.6], "strain_along_the_normal_percent": 0.2, "least_angle_between_its_closest_rows_of_metal_atoms_and_those_of_the_crystal_below_deg": 19}, "atoms_added_to_the_lower_and_the_upper_lead's_perfect_face": [0, 0]}, "resistance": {"by_method": {"r²SCAN": {"specific_resistance_fOhm_m2": 2.53, "conductance_per_fOhm_m2": 0.2653, "perfect_crystal's_ballistic_conductance_per_fOhm_m2": 0.808, "percent_of_channels_reflected": 67.2, "program's_estimate_of_the_k_sum's_error_in_the_conductance_percent": 0.8}, "PBEsol": {"specific_resistance_fOhm_m2": 2.24, "conductance_per_fOhm_m2": 0.2996, "perfect_crystal's_ballistic_conductance_per_fOhm_m2": 0.909, "percent_of_channels_reflected": 67.0, "change_in_the_resistance_on_every_other_k_point_percent": -0.6}, "LAK": {"specific_resistance_fOhm_m2": 2.92, "conductance_per_fOhm_m2": 0.2323, "perfect_crystal's_ballistic_conductance_per_fOhm_m2": 0.722, "percent_of_channels_reflected": 67.8, "change_in_the_resistance_on_every_other_k_point_percent": 1.6}, "PBEsol+SOC": {"specific_resistance_fOhm_m2": 2.76, "conductance_per_fOhm_m2": 0.2436, "perfect_crystal's_ballistic_conductance_per_fOhm_m2": 0.746, "percent_of_channels_reflected": 67.3, "change_in_the_resistance_on_every_other_k_point_percent": 0.4}}, "range_across_methods_as_percent_of_their_mean": 26.1, "what_it_adds_to_a_via_of_10_by_10_nm_in_r²SCAN_ohm": 25.3}, "adhesion": {"TaN | upper W": {"work_of_adhesion_J_m2": {"r²SCAN": 5.53, "PBEsol": 5.64, "RPBE": 4.85}, "work_functions_of_the_parted_faces_in_r²SCAN_eV": {"lower half": 4.95, "upper half": 4.87}}}, "other_low_forms": [{"r²SCAN_energy_over_the_given_form_J_m2": 0.003, "r²SCAN_specific_resistance_fOhm_m2": 2.27}], "with_copper_for_comparison": {"Cu(111) | 3 atomic planes of Ta-terminated rock-salt TaN(111) | Cu(111)": {"specific_resistance_fOhm_m2": {"r²SCAN": 0.995, "PBEsol": 1.0, "LAK": 0.983}, "work_of_adhesion_J_m2": {"r²SCAN": 4.01, "PBEsol": 4.2, "RPBE": 3.21}, "notes": ["These values are for the TaN's ideal Ta face. The lowest form that we found with N moved out from beneath such a face (1 N at the lower face, where each plane has 9 sites) is 0.08 J/m² higher in r²SCAN (2% of that interface's work)."]}}, "bonds_and_charges_in_r²SCAN": {"lower W | TaN": {"spacing_of_the_two_first_layers_A": 2.41, "their_ranges_of_heights_A": [0.03, 0.16], "pairs_of_the_two_materials": {"W-N": {"shortest_A": 3.68}, "W-Ta": {"shortest_A": 2.64, "within_3.48_A": {"per_nm2": 40.1, "mean_A": 3.03}}}, "atoms_at_the_interface": {"lower W": {"W": {"atoms": 6, "mean_bader_charge_e": -0.18}}, "TaN": {"Ta": {"atoms": 5, "mean_bader_charge_e": 1.14}}}}, "TaN | upper W": {"spacing_of_the_two_first_layers_A": 2.41, "their_ranges_of_heights_A": [0.16, 0.03], "pairs_of_the_two_materials": {"N-W": {"shortest_A": 3.68}, "Ta-W": {"shortest_A": 2.64, "within_3.48_A": {"per_nm2": 40.1, "mean_A": 3.03}}}, "atoms_at_the_interface": {"TaN": {"Ta": {"atoms": 5, "mean_bader_charge_e": 1.14}}, "upper W": {"W": {"atoms": 6, "mean_bader_charge_e": -0.18}}}}, "the leads' deeper relaxed planes": {"lower W": {"W": {"atoms": 12, "mean_bader_charge_e": 0.01}}, "upper W": {"W": {"atoms": 12, "mean_bader_charge_e": 0.01}}}, "net_bader_charge_e_per_nm2": {"lower W": -2.6, "TaN": 5.1, "upper W": -2.6}}, "notes": ["These values are for the TaN's ideal Ta face. The lowest form that we found with N moved out from beneath such a face (1 N at the lower face, where each plane has 5 sites) is 0.09 J/m² lower in r²SCAN (1.6% of that interface's work). Its resistance in fΩ m² is 2.4 in r²SCAN, 2.15 in PBEsol and 2.68 in LAK. Parting that form where it has such N takes 5.02 J/m² in r²SCAN, counted to bare TaN that keeps the moved N, and not to the ideal bare face, which mostly lies higher."], "structure": {"about": "The relaxed slab. Its first 12 atoms and its next 12 are perfect crystal, which the lower and the upper lead continue.", "cell_A": [[5.4542, 0.0, 0.0], [-2.7271, 7.7657, 0.0], [0.0, 0.0, 39.0]], "atoms_A": [["W", -1.818, 5.177, 8.746], ["W", 0.0, 0.0, 8.746], ["W", -0.909, 2.589, 8.746], ["W", 0.909, 5.177, 8.746], ["W", 2.727, 0.0, 8.746], ["W", 1.818, 2.589, 8.746], ["W", -0.909, 6.471, 6.5], ["W", 0.909, 1.294, 6.5], ["W", 0.0, 3.883, 6.5], ["W", 1.818, 6.471, 6.5], ["W", 3.636, 1.294, 6.5], ["W", 2.727, 3.883, 6.5], ["W", -1.096, 5.007, 29.536], ["W", -0.187, 2.418, 29.536], ["W", -2.005, 7.595, 29.536], ["W", 1.631, 5.007, 29.536], ["W", 2.54, 2.418, 29.536], ["W", 0.722, 7.595, 29.536], ["W", -0.187, 6.301, 31.782], ["W", 0.722, 3.712, 31.782], ["W", 1.631, 1.124, 31.782], ["W", 2.54, 6.301, 31.782], ["W", 3.449, 3.712, 31.782], ["W", 4.358, 1.124, 31.782], ["W", 0.847, 1.359, 15.485], ["W", -0.037, 3.88, 15.485], ["W", -0.848, 6.516, 15.503], ["W", 3.569, 1.216, 15.503], ["W", 2.739, 3.874, 15.476], ["W", 1.882, 6.411, 15.491], ["W", 1.809, 2.584, 13.232], ["W", 0.91, 5.173, 13.229], ["W", -0.002, 7.758, 13.239], ["W", 4.529, 2.59, 13.23], ["W", -1.81, 5.169, 13.231], ["W", 0.0, -0.004, 13.232], ["W", 2.725, 3.88, 10.994], ["W", 1.819, 6.468, 11.001], ["W", 3.634, 1.292, 10.994], ["W", 0.0, 3.882, 10.995], ["W", -0.908, 6.47, 10.993], ["W", 0.907, 1.293, 11.002], ["Ta", 1.151, 6.944, 17.973], ["Ta", -1.549, 5.317, 17.817], ["Ta", 1.284, 3.765, 17.901], ["Ta", 4.108, 2.331, 17.844], ["Ta", 1.372, 0.597, 17.96], ["N", 0.315, 5.331, 19.079], ["N", 3.09, 3.798, 19.141], ["N", 0.41, 2.267, 19.204], ["N", 3.183, 0.809, 19.196], ["N", 2.997, 6.788, 19.086], ["Ta", -0.645, 7.0, 20.322], ["Ta", 2.072, 5.266, 20.438], ["Ta", -0.559, 3.832, 20.381], ["Ta", 2.275, 2.28, 20.466], ["Ta", 5.03, 0.653, 20.309], ["W", 1.571, 1.08, 22.779], ["W", -0.124, 6.236, 22.798], ["W", 0.76, 3.715, 22.797], ["W", 4.295, 1.183, 22.79], ["W", 2.607, 6.379, 22.779], ["W", 3.438, 3.721, 22.805], ["W", 2.533, 2.426, 25.051], ["W", 0.723, 7.6, 25.05], ["W", 1.648, 5.005, 25.052], ["W", -0.188, 2.422, 25.053], ["W", -2.002, 7.603, 25.043], ["W", -1.087, 5.011, 25.049], ["W", 3.451, 3.715, 27.288], ["W", 4.357, 1.127, 27.281], ["W", 2.543, 6.303, 27.288], ["W", 0.722, 3.713, 27.287], ["W", 1.631, 1.125, 27.289], ["W", -0.185, 6.303, 27.28]]}, "forms_with_N_moved_into_an_interface": {"method": "A separate search moved N from the plane just beneath either Ta face into the interface, and left vacancies. An N counts as moved if it ends beyond the outer Ta plane's mean height. In 225 relaxations, the learned potentials PET-MAD-XS and PET-MAD varied how many moved, their places and the crystals' translation. r²SCAN relaxed their lowest form for 2 counts of moved N. The share between the two faces is the potentials' choice, and an energy covers both. N wasn't taken from deeper planes or dissolved in a neighbour, so a lower form may well exist, and no barrier was calculated. The single points, transmissions and partings are made as for the given form, and the last two only where this one is lower.", "r²SCAN_energy_over_the_lowest_ideal_form_on_the_relaxations'_k_points_J_m2": {"1 N at the lower face and 0 at the upper": -0.08, "1 N at the lower face and 1 at the upper": 0.04}, "the_lowest": {"form": "At lower W | TaN, 1 N, for a plane's 5, lies 1.1 Å beyond the mean height of the TaN's outer Ta plane, and 2.1 Å from the nearest atom (W) of the other material.", "single_point_energy_over_the_given_form_J_m2": {"r²SCAN": -0.09, "PBEsol": -0.09, "RPBE": -0.08}, "specific_resistance_fOhm_m2": {"r²SCAN": 2.4, "PBEsol": 2.15, "LAK": 2.68}, "work_of_adhesion_with_the_moved_N_left_on_the_TaN_J_m2": {"lower W | TaN": {"r²SCAN": 5.02, "PBEsol": 5.22, "RPBE": 4.32}}, "notes": ["Its work is counted to a bare face that keeps that N, whereas the given form's is counted to the ideal one. So it can be the smaller though this stack is lower, and a cut that takes the N from the TaN wasn't tried.", "The TaN's distortion and the other material's face can change too, so the changes in energy and resistance needn't be the moved N's alone."], "structure": {"about": "The relaxed slab. Its first 12 atoms and its next 12 are perfect crystal, which the lower and the upper lead continue.", "cell_A": [[5.4542, 0.0, 0.0], [-2.7271, 7.7657, 0.0], [0.0, 0.0, 39.0]], "atoms_A": [["W", -1.818, 5.177, 8.746], ["W", 0.0, 0.0, 8.746], ["W", -0.909, 2.589, 8.746], ["W", 0.909, 5.177, 8.746], ["W", 2.727, 0.0, 8.746], ["W", 1.818, 2.589, 8.746], ["W", -0.909, 6.471, 6.5], ["W", 0.909, 1.294, 6.5], ["W", 0.0, 3.883, 6.5], ["W", 1.818, 6.471, 6.5], ["W", 3.636, 1.294, 6.5], ["W", 2.727, 3.883, 6.5], ["W", 2.162, 5.689, 29.552], ["W", 3.071, 3.101, 29.552], ["W", 3.98, 0.512, 29.552], ["W", -0.565, 5.689, 29.552], ["W", 0.344, 3.101, 29.552], ["W", 1.253, 0.512, 29.552], ["W", -2.383, 6.984, 31.799], ["W", -1.474, 4.395, 31.799], ["W", -0.565, 1.807, 31.799], ["W", 0.344, 6.984, 31.799], ["W", 1.253, 4.395, 31.799], ["W", 2.162, 1.807, 31.799], ["W", 0.905, 1.276, 15.54], ["W", 0.069, 3.831, 15.512], ["W", -1.037, 6.491, 15.508], ["W", 3.642, 1.314, 15.548], ["W", 2.866, 3.917, 15.399], ["W", 1.672, 6.451, 15.47], ["W", 1.825, 2.584, 13.241], ["W", 0.898, 5.179, 13.221], ["W", 2.706, 0.007, 13.255], ["W", -0.899, 2.569, 13.23], ["W", -1.813, 5.183, 13.229], ["W", 5.434, 0.005, 13.234], ["W", 2.725, 3.879, 10.995], ["W", 1.815, 6.476, 11.002], ["W", 3.633, 1.293, 10.995], ["W", -0.001, 3.88, 10.994], ["W", -0.908, 6.474, 10.995], ["W", 0.91, 1.289, 10.999], ["Ta", 2.531, 0.071, 17.851], ["Ta", 2.531, 6.287, 17.991], ["Ta", -0.242, 4.826, 18.001], ["Ta", 2.364, 3.154, 17.931], ["Ta", -0.276, 1.741, 17.978], ["N", -1.148, 6.382, 19.239], ["N", 1.558, 4.779, 16.833], ["N", 4.198, 3.248, 19.147], ["N", 1.568, 1.616, 19.154], ["N", 4.362, 0.102, 19.183], ["Ta", 0.733, 0.171, 20.467], ["Ta", 0.706, 6.208, 20.377], ["Ta", 3.234, 4.799, 20.344], ["Ta", 0.575, 3.197, 20.457], ["Ta", 3.385, 1.633, 20.376], ["W", -0.555, 1.812, 22.788], ["W", 3.012, 6.91, 22.834], ["W", -1.374, 4.387, 22.799], ["W", 2.131, 1.823, 22.807], ["W", 0.294, 7.063, 22.817], ["W", 1.327, 4.432, 22.804], ["W", 0.352, 3.101, 25.062], ["W", 1.24, 0.523, 25.07], ["W", -0.558, 5.689, 25.068], ["W", 3.08, 3.104, 25.068], ["W", 3.978, 0.519, 25.058], ["W", 2.162, 5.686, 25.062], ["W", 1.255, 4.395, 27.307], ["W", 2.164, 1.809, 27.299], ["W", 0.345, 6.986, 27.298], ["W", -1.472, 4.395, 27.298], ["W", -0.566, 1.808, 27.305], ["W", -2.384, 6.987, 27.304]]}}}, "run_times": ["r²SCAN relaxation of a bulk crystal, in our DFT code, 2 runs (1 to 2 atoms): 4 to 6 s each on 8 vCPUs (AMD EPYC).", "r²SCAN relaxation of the bulk crystals on their common plane lattice, in our DFT code (2 atoms): 65 s on 16 vCPUs (AMD EPYC).", "search for the stack's forms with the learned potentials PET-MAD-XS and PET-MAD, 2 runs (75 atoms): 321 to 409 s each on 16 vCPUs (AMD EPYC).", "r²SCAN relaxation of the stack, in our DFT code, 3 runs (75 atoms): 376 to 988 s each on 16 vCPUs (Intel Xeon 6975P-C).", "r²SCAN single point, in our DFT code, in which at least one calculation stopped for want of memory, 3 runs: 430 to 1,121 s each on 16 vCPUs (AMD EPYC, Intel Xeon).", "r²SCAN single point, in our DFT code (75 atoms): 828 s on 32 vCPUs (AMD EPYC).", "r²SCAN single point, in our DFT code, 2 runs (75 atoms): 62 to 64 s each on one H100.", "r²SCAN relaxation of one of the parted halves, in our DFT code, 3 runs (30 to 45 atoms): 50 to 183 s each on 16 vCPUs (AMD EPYC, Intel Xeon).", "r²SCAN single point, in our DFT code, 4 runs (30 to 45 atoms): 376 to 1,396 s each on 16 vCPUs (AMD EPYC, Intel Xeon).", "PBEsol relaxation of a bulk crystal, in our DFT code (1 atoms): 8 s on 16 vCPUs (AMD EPYC).", "PBEsol single point, in our DFT code, 4 runs (30 to 45 atoms): 224 to 705 s each on 16 vCPUs (AMD EPYC, Intel Xeon).", "RPBE relaxation of a bulk crystal, in our DFT code (1 atoms): 7 s on 16 vCPUs (AMD EPYC).", "RPBE single point, in our DFT code, 4 runs (30 to 45 atoms): 270 to 680 s each on 16 vCPUs (AMD EPYC, Intel Xeon).", "PBEsol single point, in our DFT code, in which at least one calculation stopped for want of memory, 2 runs: 192 to 697 s each on 16 vCPUs (AMD EPYC, Intel Xeon).", "PBEsol single point, in our DFT code (75 atoms): 442 s on 32 vCPUs (AMD EPYC).", "RPBE single point, in our DFT code, in which at least one calculation stopped for want of memory, 2 runs: 180 to 288 s each on 16 vCPUs (AMD EPYC, Intel Xeon).", "RPBE single point, in our DFT code (75 atoms): 424 s on 32 vCPUs (AMD EPYC).", "r²SCAN transmission in our DFT code, 3 runs (135 atoms): 69 to 93 s each on one H100.", "r²SCAN transmission in our DFT code (135 atoms): 3,972 s on 32 vCPUs (AMD EPYC).", "PBEsol transmission in our DFT code, 2 runs (135 atoms): 61 to 64 s each on one H100.", "LAK transmission in our DFT code, 2 runs (135 atoms): 76 to 95 s each on one H100.", "PBEsol+SOC transmission in our DFT code (135 atoms): 279 s on one H100.", "search for forms with N moved into an interface with the learned potentials PET-MAD-XS and PET-MAD (75 atoms): 187 s on 16 vCPUs (Intel Xeon).", "r²SCAN relaxation of the stack, in our DFT code, 2 runs (75 atoms): 29 to 33 s each on one H100.", "PBEsol single point, in our DFT code (75 atoms): 37 s on one H100.", "RPBE single point, in our DFT code (75 atoms): 37 s on one H100.", "r²SCAN relaxation of one of the parted halves, in our DFT code (45 atoms): 14 s on one H100."]}